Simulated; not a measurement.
{"formula": "Pd2Ge", "space_group": "P-62m", "property": "relaxed structure and ground state", "method": {"name": "HSEsol", "program": "dft", "in_general": "The crystal is relaxed with density functional theory in a plane-wave PAW code, using HSEsol, a hybrid of PBEsol with a quarter of exact exchange at short range, with spin. DFT starts from a learned potential's guess (PET-MAD or PET-OMat) where that lies near the starting structure, and from the starting structure too where the guess goes far. A few collinear magnetic orders are tried wherever a moment survives, and the relaxation keeps the starting symmetry unless such an order lowers it. All this is at 0 K, for perfectly ordered crystals, without zero-point energy, spin–orbit coupling, a Hubbard U or long-range dispersion forces. Here r²SCAN relaxes each crystal first and searches its magnetic orders. HSEsol then relaxes it again on a coarser k-mesh, and its energy is corrected to the usual mesh by the change that r²SCAN shows between the two. In HSE06, where we tested it, that leaves an error of about 2 meV per atom in an insulator, and up to 20 in a metal. Where both functionals give a crystal no moments and a gap of over 0.15 eV, and r²SCAN shows that the coarser mesh displaces its structure, that is corrected in the same way.", "caveats": ["HSEsol keeps HSE06's screening length, which HSE06's authors chose partly by its agreement with 13 solids' measured band gaps."]}, "notes": ["HSEsol began from r²SCAN's result, and ran on a coarser k-mesh. Its energy is corrected to the usual mesh by the change that r²SCAN shows between the two, which in a metal leaves it uncertain by 5 to 20 meV per atom."], "values": {"volume_Å3_per_atom": 14.48, "density_g_per_cm3": 10.91, "formation_energy_eV_per_atom": -0.722, "band_gap_eV": 0.0, "magnetic_order": "none"}, "structure": {"cell": {"a": 6.634, "c": 3.419}, "sites": [["Pd", "3f", 0.3911, 0, 0], ["Pd", "3g", 0.7301, 0, 0.5], ["Ge", "1a", 0, 0, 0], ["Ge", "2d", "1/3", "2/3", 0.5]], "relaxed_in": "HSEsol", "starting_structure": "a calculated one from the Materials Project", "before_relaxation": {"space_group": "P-62m", "cell": {"a": 6.693, "c": 3.498}, "sites": [["Pd", "3f", 0.3936, 0, 0], ["Pd", "3g", 0.7334, 0, 0.5], ["Ge", "1a", 0, 0, 0], ["Ge", "2d", "1/3", "2/3", 0.5]]}}, "notes_on_the_results": {"notes": ["Relaxed Pd₂Ge: space group P-62m, 9 atoms in the primitive cell, 14.48 Å³ per atom, 10.91 g/cm³", "Neighbours: Pd1 has 5 Ge (1 at 2.59 and 4 at 2.67 Å) and 6 Pd (2 at 2.83 and 4 at 2.87 Å). Pd2 has 4 Ge (2 at 2.45 and 2 at 2.48 Å) and 6 Pd (2 at 2.83 and 4 at 2.87 Å). Ge1 has 9 Pd (6 at 2.48 and 3 at 2.59 Å) [tricapped trigonal prism]. Ge2 has 9 Pd (3 at 2.45 and 6 at 2.67 Å). The shortest Ge–Ge distance is 3.42 Å.", "Formation energy: −0.722 eV per atom, from fcc Pd (space group Fm-3m, ferromagnetic in the lowest state that our search found in HSEsol, unlike the real metal) and Ge (space group Fd-3m).", "Magnetism: no moments. No lower state with moments came from a search in r²SCAN, or from a start with high spins in HSEsol.", "r²SCAN had relaxed the crystal to 15.05 Å³ per atom.", "Band gap (HSEsol): none, so it is a metal."]}, "run_times": {"this_calculation": ["r²SCAN single point, 7 runs (9 atoms): from 6 s (112 k-points) to 34 s (112 k-points, spin-polarised) on 4 vCPUs, summing to 2.2 min.", "r²SCAN relaxation (9 atoms, 396 k-points, 4 steps): 9 s on 16 vCPUs (Intel Xeon).", "r²SCAN relaxation (9 atoms, 896 k-points, 4 steps): 39 s on 4 vCPUs (Intel Xeon 6975P-C).", "HSEsol single point, 3 runs (9 atoms, 112 k-points): from 39 s to 1.8 min (spin-polarised) on 16 vCPUs, summing to 3.8 min.", "HSEsol relaxation (9 atoms, 112 k-points, 6 steps): 3.7 min on 16 vCPUs (Intel Xeon).", "Together these used 2.2 vCPU-hours."]}}